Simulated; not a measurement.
{"formula": "Y2CuZnAs2O2", "space_group": "P-4m2", "property": "relaxed structure and formation energy", "method": {"name": "r²SCAN", "program": "dft", "known_error": "On compounds other than oxides and halides in our tests, it missed measured formation enthalpies by 0.06 eV per atom and volumes by 1.6% on average. Its competing phases and elements may have used any of our builds. Put on one zero, their energies agreed within 0.13 meV per atom in nine of ten, but about one magnetic run in fifty ended in another state."}, "notes": ["A learned potential took the relaxation's first steps, and DFT finished it. No distortion of lower symmetry was looked for, except any that an order of spins or orbitals brings, so the crystal may be unstable against one.", "The hull is built from a list of measured and predicted phases of these elements, in the same method. Most of those were relaxed by a learned potential and then loosely by DFT, which in a few left the potential's cell as it was.", "In our tests the cohesive energies of 22 transition metals missed by 0.4 eV per atom on average, and a compound carries its elements' errors in proportion.", "The states at the Fermi level are averaged over about 0.1 eV.", "A label such as O1 counts that element's sites, in the structure's order.", "Our list of phases has no other structure of this formula, so none was compared."], "values": {"formation_energy_eV_per_atom": -1.975, "energy_above_hull_meV_per_atom": 13, "cohesive_energy_eV_per_atom": 5.1, "band_gap_eV": 0.0, "states_at_fermi_level_per_eV_per_atom": 0.17, "unenhanced_sommerfeld_coefficient_mJ_per_K2_per_mol_of_atoms": 0.4, "density_g_per_cm3": 6.03, "volume_Å3_per_atom": 16.81, "magnetic_order": "none", "dimensions_of_bonding": 3, "is_polar": false, "nearest_neighbours_Å": {"Y–O": 2.23, "Cu–As": 2.5, "Zn–As": 2.5}, "neighbours": {"Y": "4 O at 2.23 Å and 4 As at 3.27 Å [YO₄As₄ square antiprism]", "Cu": "4 As at 2.50 Å and 4 Zn at 2.73 Å [CuAs₄ tetrahedron, angles 101 to 114°]", "Zn": "4 As at 2.50 Å and 4 Cu at 2.73 Å [ZnAs₄ tetrahedron, angles 101 to 114°]", "As": "2 Cu at 2.50 Å, 2 Zn at 2.50 Å and 4 Y at 3.27 Å", "O1": "4 Y at 2.23 Å", "O2": "4 Y at 2.23 Å"}, "shortest_distances_of_other_pairs_Å": {"Y–Y": 3.52, "Cu–Cu": 3.86, "Zn–Zn": 3.86, "Y–Cu": 3.91, "Y–Zn": 3.91}, "lowest_mixture_of_other_formulas": [{"formula": "Y2O3", "space_group": "Ia-3", "share_of_atoms": 0.312, "formation_energy_eV_per_atom": -3.871, "structure_is_from": "the Materials Project"}, {"formula": "YZnAsO", "space_group": "P4/nmm", "share_of_atoms": 0.25, "formation_energy_eV_per_atom": -2.036, "structure_is_from": "the Materials Project"}, {"formula": "ZnAs2", "space_group": "P2_1/c", "share_of_atoms": 0.188, "formation_energy_eV_per_atom": -0.223, "structure_is_from": "the Materials Project"}, {"formula": "YAs", "space_group": "Fm-3m", "share_of_atoms": 0.125, "formation_energy_eV_per_atom": -1.816, "structure_is_from": "the Materials Project"}, {"formula": "Cu", "share_of_atoms": 0.125}], "energy_above_that_mixture_meV_per_atom": 13}, "structure": {"cell": {"a": 3.86, "c": 9.029}, "sites": [["Y", "2g", 0, 0.5, 0.3766], ["Cu", "1a", 0, 0, 0], ["Zn", "1b", 0.5, 0.5, 0], ["As", "2g", 0, 0.5, 0.8238], ["O", "1c", 0.5, 0.5, 0.5], ["O", "1d", 0, 0, 0.5]], "relaxed_in": "r²SCAN", "before_relaxation": {"source": "a calculated one from the Open Quantum Materials Database", "space_group": "P-4m2", "cell": {"a": 3.88, "c": 9.052}, "sites": [["Y", "2g", 0, 0.5, 0.3754], ["Cu", "1a", 0, 0, 0], ["Zn", "1b", 0.5, 0.5, 0], ["As", "2g", 0, 0.5, 0.8219], ["O", "1c", 0.5, 0.5, 0.5], ["O", "1d", 0, 0, 0.5]]}}, "notes_on_the_results": {"notes": ["Through its 4 As and 4 O, Y shares faces with 4 Y, edges with 4 Y, 2 Cu and 2 Zn, and corners with 4 Y, 4 Cu and 4 Zn. Through its 4 As, Cu shares edges with 4 Y and 4 Zn, and corners with 8 Y and 4 Cu (Cu–As–Cu 101°). Through its 4 As, Zn shares edges with 4 Y and 4 Cu, and corners with 8 Y and 4 Zn (Zn–As–Zn 101°).", "The formation energy is relative to hcp Y (ferromagnetic in r²SCAN, unlike the real metal; the moments lower that metal by about 40 meV per Y atom), fcc Cu, hcp Zn, black As (not its usual form) and O₂ molecules.", "No lower state came from starting with parallel or opposed spins."]}, "run_times": {"relaxation_and_ground_state": ["The learned potential PET-MAD, first guess at the structure, which DFT may not use (8 atoms): 11 s on 4 vCPUs (Intel Xeon).", "r²SCAN single point, 9 runs: from 11 s (8 atoms, 72 k-points, spin-polarised) to 32 s (16 atoms, 128 k-points, spin-polarised, light settings) on 4 vCPUs (AMD EPYC), summing to 3.0 min.", "r²SCAN single point (16 atoms, 128 k-points, spin-polarised, light settings): 14 s on 16 vCPUs (AMD EPYC).", "r²SCAN relaxation (8 atoms, 294 k-points, 6 steps): 23 s on 4 vCPUs (AMD EPYC).", "r²SCAN single point with band energies (8 atoms, 294 k-points, bands at 160 k-points): 33 s on 4 vCPUs (AMD EPYC).", "Together these used 20 vCPU-minutes."]}}